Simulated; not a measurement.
{"formula": "PdAg2S", "space_group": "Cmcm", "property": "surface energy and work function", "of": {"face": "(1 1 0)", "termination": "Ag, with S at 0.82 Å, Ag at 1.62 Å and 2 Pd at 2.26 Å beneath it as cut"}, "method": {"name": "r²SCAN on a slab", "program": "dft", "known_error": "In our r²SCAN tests, work functions were 0.2 eV too low on average and up to 0.7 (37 faces of 16 crystals), and five elements' mean surface energies within 21% of measurement; compounds' are untested."}, "notes": ["The surface stress is rough: in our test on one face of a metal, it went from 0.8 to 1.9 N/m with the mesh and the thickness.", "The cut parts a slightly buckled plane of atoms, and a face that ends in the whole plane can have very different values.", "The cut breaks 20.3 Ag–Ag (3.06 to 3.25 Å), 13.6 Pd–Ag (2.87 Å) and 6.8 Ag–S (2.63 Å) bonds per nm², besides 13.6 Ag–S (3.35 Å) contacts, for the two new faces together.", "The slab is bare and stoichiometric. A learned potential (PET-OMat) chose its cut and starting positions, from which r²SCAN relaxed it. A reconstruction may have been missed, and no other thickness was tried.", "The remaining notes are on the crystal's structure and ground state.", "r²SCAN puts Cu's and Ag's filled d levels too high, so such a compound's gap is typically 0.6 to 1.1 eV too narrow, and can close."], "values": {"surface_energy_J_per_m2": 0.59, "work_function_eV": 4.17, "tensile_surface_stress_averaged_over_directions_N_per_m": 1.9, "outer_atoms_move_out_from_slab_middle_A": {"Ag": -0.36}}, "structure": {"cell": {"a": 8.034, "b": 5.817, "c": 5.949}, "sites": [["Pd", "4a", 0, 0, 0], ["Ag", "8g", 0.1917, 0.3285, 0.25], ["S", "4c", 0, 0.6951, 0.25]], "relaxed_in": "r²SCAN", "starting_structure": "a calculated one from the Open Quantum Materials Database", "slab": {"atoms": 24, "thickness_A": 14.1, "surface_cell": {"a": 4.96, "b": 5.95, "gamma": 90.0}}}, "ground_state": {"method": "r²SCAN", "program": "dft", "energy_above_hull_meV_per_atom": 38, "magnetic_order": "none"}, "run_times": {"this_property": ["The learned potential PET-OMat, first guess at the structure, which DFT may not use (8 atoms): 12 s on 4 vCPUs (Intel Xeon).", "The learned potential PET-OMat, screening and relaxations of candidate slabs, 3 runs (at most 112 atoms): from 41 s (1 face) to 4.7 min (15 faces) on 16 vCPUs (Intel Xeon), summing to 6.2 min.", "r²SCAN relaxation in a fixed cell, 4 runs (cell with vacuum): from 29 s (24 atoms, 49 k-points, 4 steps) to 3.0 min (48 atoms, 32 k-points, 10 steps) on 16 vCPUs (AMD EPYC), summing to 5.0 min.", "r²SCAN single point, 8 runs: from 14 s (8 atoms, 11×11×11 k-mesh) to 2.0 min (48 atoms, 66 k-points, cell with vacuum) on 16 vCPUs (AMD EPYC), summing to 5.8 min.", "Together these used 4.5 vCPU-hours.", "These runs were for 4 cuts of its faces together."]}}